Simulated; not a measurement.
{"formula": "Na10CaSn12", "space_group": "I-43m", "property": "band gap under pressure", "method": {"name": "r²SCAN, from cells of slightly less and more volume with the shape and atoms relaxed, at 0 K", "program": "dft", "known_error": "In our tests of r²SCAN on nine mostly stiff crystals without moments, the gap's dE/d ln V was on average 1.0 eV from the measured one and its dE/dP 7 meV per GPa, though a soft crystal's error per GPa can be many times that."}, "notes": ["The slopes leave out spin–orbit coupling, which can change them."], "caution": "Some of these results are doubtful; see the notes after them.", "values": {"gap_slope_with_pressure_meV_per_GPa": 23.8, "gap_slope_with_log_volume_eV": -0.56, "least_direct_gap_slope_with_log_volume_eV": -0.6, "hydrostatic_bulk_modulus_GPa": 23.6}, "structure": {"cell": {"a": 11.211}, "sites": [["Na", "8c", 0.1937, 0.1937, 0.1937], ["Na", "12d", 0.25, 0.5, 0], ["Ca", "2a", 0, 0, 0], ["Sn", "24g", 0.091, 0.091, 0.7212]], "relaxed_in": "r²SCAN", "starting_structure": "a measured one from the Crystallography Open Database"}, "ground_state": {"method": "r²SCAN", "program": "dft", "energy_above_hull_meV_per_atom": 0, "band_gap_eV": 0.95, "band_gap_with_spin_orbit_eV": 0.94, "magnetic_order": "none"}, "notes_on_the_results": {"notes": ["With 2% less and more volume (steps of 0.02 in ln V), and the shape and atoms relaxed, the pressure changes by +0.49 and −0.45 GPa, which is a bulk modulus of 23.6 GPa.", "The r²SCAN gap changes by +11 meV when squeezed and by −11 meV when stretched, so dE/d ln V is −0.56 eV and dE/dP is 23.8 meV per GPa.", "The least direct gap changes by +12 meV when squeezed and by −12 meV when stretched, so its dE/d ln V is −0.60 eV and its dE/dP is 25.5 meV per GPa.", "A slope of under 1 eV in the volume is within the method's error, so even its sign is unsure.", "The remaining notes are on the crystal's structure and ground state.", "At its size, the gap in r²SCAN is typically 20 to 40% too narrow, by our tests, and can be under half the real one."]}, "run_times": {"this_property": ["r²SCAN relaxation in a fixed cell, 3 runs (23 atoms, 4×4×4 k-mesh): from 23 s (3 steps) to 33 s (4 steps) on 16 vCPUs (AMD EPYC), summing to 84 s.", "r²SCAN single point with band energies, 3 runs (23 atoms, 32 k-points, bands at 17 k-points): 18 to 28 s each on 16 vCPUs (AMD EPYC), summing to 67 s.", "Together these used 40 vCPU-minutes."]}}